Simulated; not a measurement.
{"formula": "Li3HoBi2S6", "space_group": "C2/m", "property": "band gap", "method": {"name": "HSE06, without phonons or spin–orbit coupling, but for the values that name the coupling", "program": "Our DFT code (and our DFT code for the ground state's spin–orbit coupling)", "known_error": "In our tests on 56 compounds of Tl, Pb or Bi, HSE06 without spin–orbit coupling missed the measured gap by 0.5 eV on average, and was usually too wide."}, "notes": ["Real 4f levels can lie within the gap, and absorb light below it.", "In our tests on 16 gaps under 4 eV, HSE06 with the coupling was 0.2 eV narrower than measured on average, and it can be 1 eV narrower in an ionic crystal.", "Coordinates of k are in the reciprocal axes of the conventional cell.", "The remaining notes are on the crystal's structure and ground state.", "Ho is calculated as trivalent, with its 4f electrons held in the core, so their moment and levels are left out. Its PAW file is pslibrary's, regenerated with an added f projector that was set by agreement with VASP."], "values": {"band_gap_eV": 2.59, "gap_type": "indirect", "valence_top_at": "zone-boundary point k = (0, 1, 0)", "conduction_bottom_at": "Γ", "least_direct_gap_eV": 2.89, "least_direct_gap_at": "zone-boundary point k = (0, 1, 0)", "band_gap_with_spin_orbit_eV": 1.95, "least_direct_gap_with_spin_orbit_eV": 2.31}, "structure": {"cell": {"a": 6.837, "b": 11.85, "c": 6.655, "beta": 110.05}, "sites": [["Li", "2a", 0, 0, 0], ["Li", "4g", 0, 0.3252, 0], ["Ho", "2d", 0, 0.5, 0.5], ["Bi", "4h", 0, 0.1657, 0.5], ["S", "4i", 0.2599, 0, 0.755], ["S", "8j", 0.2481, 0.3378, 0.7568]], "relaxed_in": "r²SCAN", "starting_structure": "a calculated one from the Alexandria database"}, "ground_state": {"method": "r²SCAN", "program": "Our DFT code, and our DFT code for spin–orbit coupling", "energy_above_hull_meV_per_atom": 3, "band_gap_eV": 2.3, "band_gap_with_spin_orbit_eV": 1.66, "magnetic_order_without_4f_moments": "none"}, "notes_on_the_results": {"notes": ["The gap with spin–orbit coupling is HSE06's, less the 0.64 eV that the coupling takes from the gap in r²SCAN on this structure. That is only an estimate. The least direct gap with it is estimated in the same way. HSE06 itself wasn't run with the coupling, which the build that ran it can't add with 4f electrons in the core.", "The remaining notes are on the crystal's structure and ground state.", "The earlier builds can't add it with PAW files that hold 4f electrons in the core. The two runs' gaps are 1.67 eV with the coupling and 2.30 eV without it, and the gap that is given adds that change to the ground state's own."]}, "run_times": {"this_property": ["Our DFT code, HSE06 single point with band energies (12 atoms, 36 k-points, bands at 4 k-points): 3.0 min on 16 vCPUs (Intel Xeon)."]}}